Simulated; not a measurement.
{"material": "amorphous SiO₂/largely crystalline HfO₂ with an oxide layer of 50% Li and 50% Sr", "family": "dipole layers between amorphous silica and largely crystalline hafnia", "design": {"dopant": "Sr", "codopant": "Li", "share": 50}, "added_cations_1e14_per_cm2": {"Li": 3.63, "Sr": 3.63}, "method": "Learned potentials made this structure. NEP89 quenched the two films, and PET-MAD relaxed them, and then, with every mass set to 25 u, melted the middle of the stack at 5000 K, held it at 3200 K for 4.5 ps, cooled it to 1400 K in 9 ps and then to 100 K, and relaxed it. r²SCAN at 500 eV (PAW, Γ point, dipole correction) then relaxed it for up to 12 steps, towards 0.12 eV/Å. Atoms tagged 0 stayed where the potentials put them, and those tagged 2 moved as one body. The undoped stacks' and crystalline oxides' values were calculated beforehand in the DFT code, with the same PAW files. A threshold shift is the vacuum step of a blank, which is the same stack with a layer of HfO₂, less this stack's.", "check_against_measurements": "This method missed its check: for six elements, differences between mean shifts were 0.32 V off, where 0.25 was allowed and predicting no change gives 0.44. That supports a large change's direction, and not its size. The other quantities are unchecked. No measured shift was compared for Li. Measured with Sr alone, in other stacks: the most negative of five caps of unknown dose (Kirsch et al., Applied Physics Letters, 2008), whose shifts were 0.25 to 0.6 V in size (Sivasubramani et al., VLSI Symposium 2007).", "limits": "There is no silicon channel, gate metal or fixed charge, and the layer was put at the interface by hand. The potentials have no explicit long-range electrostatics. PET-MAD's energies favour large dipoles more than r²SCAN's do, so it probably exaggerates differences between layers. The slab's free faces can set its gap. The melt's height is fixed by an assumed volume for each oxide, which the added thickness mostly repeats.", "note": "This is one small glass. Its step scatters from glass to glass by 0.6 to 1.2 V, depending on the layer, so only the mean of many is a prediction. A state's shares are as the DFT code divides it among the atoms, and another division would give other shares.", "zero_of_the_shifts": "The blank only adds HfO₂ to HfO₂, which should shift nothing, yet its vacuum step lies 0.26 ± 0.05 V from that of the stack with no layer, for an unknown cause. So the zero of these shifts is unsure by about that much, and those from the blank were mostly more negative than the measured ones.", "threshold_shift_of_all_cells_V": {"mean": -0.884, "standard_error": 0.082, "cells": 128, "mean_from_the_stack_with_no_layer": -0.619}, "r2SCAN": {"vacuum_step_hafnia_less_silica_eV": -1.085, "slab_gap_eV": 4.239, "highest_filled_state_shares": {"O": 0.93, "Si": 0.03, "Hf": 0.0, "Li": 0.03, "Sr": 0.0}, "lowest_empty_state_shares": {"O": 0.39, "Si": 0.0, "Hf": 0.61, "Li": 0.0, "Sr": 0.0}, "threshold_shift_V": -0.486, "largest_force_left_eV_per_angstrom": 0.065, "dopants": {"Li": {"effective_coordination_number": 3.04, "oxygen_bond_angstrom": 1.973, "share_of_its_oxygens_on_Si": 0.85, "share_of_its_oxygens_on_Hf": 0.31}, "Sr": {"effective_coordination_number": 4.83, "oxygen_bond_angstrom": 2.512, "share_of_its_oxygens_on_Si": 0.71, "share_of_its_oxygens_on_Hf": 0.47}}, "Si_O_Si_bridges": 42, "oxygens_on_one_Si": 12, "O_O_bonds": 0}, "structure_from_the_learned_potentials": {"cell_angstrom": [10.5, 10.5, 28.0], "elements": "O Si Si O O Si Si O O Si O O O O O O Si Si O O O O O Si O O O O O Si O O Si Si Si O O O O O Si O Si O O Si O Si O O O O O O Si Si Si O Si O Si O O O O O Si Si Si O O O O O O O Hf O O Hf Hf O Hf O Hf O O Hf O O O Hf O O Hf O Hf O O Hf O O O O Hf O O O Hf Hf O O O Hf O Hf O Hf O O O Hf O Hf O Hf O O O Hf O O Hf O O Hf O Hf O O O Hf O O Li O Sr Li O O Sr O O O Sr Li Sr Li", "tags": "01110110100100100000110011110000010110001101001101000110001101001101100012212112121121211212222111121122221221122221211121122112121112212211212211111111111111", "positions_angstrom": [[3.617, 1.126, 7.232], [7.165, 1.71, 13.831], [8.847, 9.768, 14.233], [10.411, 9.915, 14.463], [2.63, 7.328, 5.405], [9.362, 4.637, 12.045], [1.699, 1.024, 10.744], [6.095, 4.151, 5.642], [8.268, 6.219, 15.135], [1.507, 3.139, 6.028], [9.418, 0.23, 5.859], [1.756, 7.979, 9.832], [2.141, 4.634, 5.789], [0.182, 6.115, 5.851], [6.176, 2.911, 10.026], [10.441, 2.784, 5.695], [6.279, 2.517, 5.832], [1.749, 6.162, 6.181], [7.219, 9.412, 6.71], [8.988, 1.961, 7.782], [1.772, 1.921, 12.051], [5.708, 1.047, 13.91], [2.459, 2.173, 5.131], [8.832, 9.543, 6.811], [8.619, 3.912, 10.766], [4.189, 8.31, 10.907], [8.408, 5.884, 12.504], [2.161, 10.023, 11.31], [9.32, 8.074, 6.415], [2.61, 7.685, 8.5], [4.846, 8.746, 6.172], [6.202, 2.205, 7.431], [6.778, 5.261, 6.632], [8.852, 6.821, 13.761], [9.443, 6.507, 6.787], [0.338, 0.983, 9.815], [8.299, 1.321, 10.183], [1.699, 2.822, 7.622], [9.465, 6.393, 8.418], [7.808, 2.2, 5.38], [2.952, 4.607, 14.652], [6.144, 6.387, 10.454], [3.26, 8.761, 5.948], [0.244, 5.459, 11.434], [5.09, 1.649, 5.115], [9.194, 1.832, 6.157], [2.884, 1.597, 9.728], [2.593, 8.482, 11.145], [9.324, 9.931, 8.31], [9.725, 3.726, 13.286], [3.969, 6.852, 8.814], [2.619, 8.9, 7.426], [6.53, 4.688, 8.132], [7.811, 9.692, 15.452], [7.593, 2.631, 10.832], [3.077, 2.262, 8.259], [6.088, 8.315, 7.078], [6.265, 6.781, 6.588], [1.13, 6.102, 12.659], [7.508, 2.717, 15.096], [3.602, 1.123, 5.601], [7.053, 2.539, 12.36], [8.343, 5.433, 6.288], [1.749, 6.509, 7.788], [8.529, 8.366, 13.405], [0.04, 6.647, 13.767], [5.746, 3.326, 8.509], [9.396, 0.919, 9.018], [5.176, 7.411, 9.814], [5.972, 8.356, 8.71], [3.092, 10.142, 5.098], [4.138, 3.494, 8.359], [2.246, 3.233, 15.268], [0.272, 7.978, 20.878], [0.321, 9.729, 22.833], [9.215, 8.003, 17.147], [1.687, 9.728, 21.358], [3.941, 7.947, 17.221], [9.054, 4.337, 17.022], [6.935, 2.721, 21.377], [0.054, 7.987, 18.742], [5.524, 0.976, 20.888], [7.863, 2.657, 17.358], [1.464, 8.019, 17.29], [9.527, 4.472, 22.469], [1.279, 4.599, 17.343], [8.379, 9.725, 22.899], [10.404, 4.455, 18.747], [1.374, 2.726, 19.178], [8.047, 4.471, 21.09], [9.061, 1.013, 17.162], [6.935, 6.222, 21.376], [3.122, 9.726, 22.893], [8.381, 6.225, 22.898], [1.686, 2.727, 21.356], [9.418, 9.735, 18.985], [5.32, 7.948, 18.73], [4.429, 4.164, 14.21], [3.761, 1.383, 17.802], [6.939, 9.723, 21.372], [1.403, 9.784, 19.221], [4.193, 6.247, 19.058], [5.565, 2.721, 22.849], [5.52, 4.471, 20.89], [1.685, 6.228, 21.358], [2.801, 7.978, 21.074], [9.377, 6.204, 18.832], [8.05, 7.973, 21.085], [9.525, 7.974, 22.468], [5.438, 4.626, 18.757], [6.742, 6.224, 19.148], [5.521, 7.967, 20.89], [8.38, 2.721, 22.902], [9.528, 0.974, 22.467], [5.566, 6.22, 22.849], [2.732, 9.834, 17.555], [0.27, 4.476, 20.877], [5.39, 0.843, 18.802], [6.726, 9.685, 19.215], [6.656, 7.969, 17.189], [0.323, 2.727, 22.834], [2.365, 2.796, 17.309], [6.447, 2.738, 19.079], [4.268, 4.475, 22.471], [5.565, 9.724, 22.84], [2.719, 6.226, 17.621], [1.411, 6.286, 19.253], [2.804, 0.975, 21.072], [2.821, 5.954, 15.548], [4.269, 7.974, 22.471], [3.816, 4.203, 17.662], [6.556, 4.585, 17.082], [10.475, 0.994, 18.738], [2.8, 4.48, 21.075], [0.321, 6.225, 22.835], [8.009, 9.689, 17.489], [0.275, 0.981, 20.877], [4.27, 0.974, 22.469], [1.267, 1.012, 17.159], [9.255, 2.725, 18.963], [8.052, 0.974, 21.082], [8.02, 6.283, 17.269], [3.123, 2.726, 22.885], [3.123, 6.228, 22.89], [7.754, 5.978, 9.527], [8.412, 0.685, 13.482], [1.569, 8.299, 14.895], [0.385, 6.279, 9.448], [6.522, 0.82, 17.184], [4.216, 9.688, 18.977], [0.498, 1.79, 14.13], [2.133, 4.999, 13.238], [1.998, 7.489, 12.324], [3.083, 9.965, 15.628], [4.308, 2.557, 12.454], [8.801, 4.261, 14.956], [5.376, 9.529, 15.232], [5.889, 4.084, 15.344]]}, "structure_after_r2SCAN": {"cell_angstrom": [10.5, 10.5, 28.0], "elements": "O Si Si O O Si Si O O Si O O O O O O Si Si O O O O O Si O O O O O Si O O Si Si Si O O O O O Si O Si O O Si O Si O O O O O O Si Si Si O Si O Si O O O O O Si Si Si O O O O O O O Hf O O Hf Hf O Hf O Hf O O Hf O O O Hf O O Hf O Hf O O Hf O O O O Hf O O O Hf Hf O O O Hf O Hf O Hf O O O Hf O Hf O Hf O O O Hf O O Hf O O Hf O Hf O O O Hf O O Li O Sr Li O O Sr O O O Sr Li Sr Li", "tags": "01110110100100100000110011110000010110001101001101000110001101001101100012212112121121211212222111121122221221122221211121122112121112212211212211111111111111", "positions_angstrom": [[3.617, 1.126, 7.232], [7.268, 1.867, 13.696], [8.941, 9.944, 13.958], [10.496, 10.073, 14.226], [2.63, 7.328, 5.405], [9.433, 4.756, 11.856], [1.684, 1.083, 10.735], [6.095, 4.151, 5.642], [8.278, 6.457, 14.851], [1.507, 3.139, 6.028], [9.418, 0.23, 5.859], [1.744, 8.045, 9.794], [2.141, 4.634, 5.789], [0.182, 6.115, 5.851], [6.193, 2.921, 10.004], [10.441, 2.784, 5.695], [6.279, 2.517, 5.832], [1.749, 6.162, 6.181], [7.219, 9.412, 6.71], [8.988, 1.961, 7.782], [1.762, 1.998, 12.021], [5.841, 1.147, 13.791], [2.459, 2.173, 5.131], [8.832, 9.543, 6.811], [8.678, 3.983, 10.611], [4.2, 8.428, 10.809], [8.494, 6.05, 12.229], [2.159, 10.091, 11.298], [9.32, 8.074, 6.415], [2.61, 7.685, 8.5], [4.846, 8.746, 6.172], [6.202, 2.205, 7.431], [6.778, 5.261, 6.632], [8.916, 7.005, 13.484], [9.443, 6.507, 6.787], [0.337, 1.001, 9.797], [8.31, 1.359, 10.174], [1.699, 2.822, 7.622], [9.465, 6.393, 8.418], [7.808, 2.2, 5.38], [3.118, 4.823, 14.388], [6.105, 6.416, 10.497], [3.26, 8.761, 5.948], [0.327, 5.551, 11.249], [5.09, 1.649, 5.115], [9.194, 1.832, 6.157], [2.884, 1.604, 9.719], [2.611, 8.576, 11.068], [9.324, 9.931, 8.31], [9.799, 3.906, 13.133], [3.969, 6.852, 8.814], [2.619, 8.9, 7.426], [6.53, 4.688, 8.132], [7.892, 9.88, 15.163], [7.639, 2.716, 10.764], [3.077, 2.262, 8.259], [6.088, 8.315, 7.078], [6.265, 6.781, 6.588], [1.187, 6.184, 12.5], [7.627, 2.922, 14.91], [3.602, 1.123, 5.601], [7.113, 2.741, 12.286], [8.343, 5.433, 6.288], [1.749, 6.509, 7.788], [8.638, 8.555, 13.098], [0.09, 6.771, 13.574], [5.746, 3.326, 8.509], [9.395, 0.924, 9.016], [5.169, 7.435, 9.809], [5.972, 8.356, 8.71], [3.092, 10.142, 5.098], [4.138, 3.494, 8.359], [2.45, 3.442, 15.014], [0.369, 8.279, 20.569], [0.417, 10.03, 22.524], [9.318, 8.269, 16.856], [1.783, 10.029, 21.049], [4.059, 8.222, 16.893], [9.171, 4.62, 16.74], [7.032, 3.022, 21.068], [0.161, 8.267, 18.433], [5.621, 1.277, 20.579], [7.968, 2.923, 17.093], [1.578, 8.298, 16.988], [9.624, 4.773, 22.16], [1.388, 4.877, 17.029], [8.476, 10.026, 22.59], [10.514, 4.736, 18.439], [1.484, 3.012, 18.876], [8.143, 4.772, 20.781], [9.199, 1.293, 16.833], [7.032, 6.523, 21.067], [3.219, 10.027, 22.584], [8.478, 6.526, 22.589], [1.783, 3.028, 21.047], [9.528, 10.023, 18.673], [5.422, 8.236, 18.428], [4.594, 4.412, 13.934], [3.88, 1.659, 17.505], [7.035, 10.024, 21.063], [1.516, 10.09, 18.895], [4.301, 6.54, 18.751], [5.662, 3.022, 22.54], [5.616, 4.772, 20.581], [1.782, 6.529, 21.049], [2.898, 8.279, 20.765], [9.487, 6.482, 18.547], [8.146, 8.274, 20.776], [9.622, 8.275, 22.159], [5.553, 4.917, 18.457], [6.85, 6.519, 18.846], [5.618, 8.268, 20.581], [8.477, 3.022, 22.593], [9.624, 1.275, 22.158], [5.663, 6.52, 22.54], [2.842, 10.134, 17.227], [0.366, 4.777, 20.568], [5.504, 1.126, 18.503], [6.83, 9.967, 18.915], [6.755, 8.247, 16.894], [0.419, 3.028, 22.525], [2.505, 3.08, 17.04], [6.546, 3.03, 18.786], [4.365, 4.776, 22.162], [5.661, 10.024, 22.53], [2.834, 6.5, 17.322], [1.517, 6.573, 18.938], [2.9, 1.276, 20.763], [2.956, 6.192, 15.246], [4.365, 8.275, 22.162], [3.927, 4.488, 17.39], [6.666, 4.871, 16.788], [10.594, 1.273, 18.423], [2.896, 4.781, 20.766], [0.418, 6.526, 22.526], [8.118, 9.975, 17.192], [0.371, 1.282, 20.568], [4.366, 1.275, 22.16], [1.378, 1.312, 16.821], [9.366, 2.993, 18.668], [8.149, 1.274, 20.773], [8.12, 6.557, 17.002], [3.22, 3.027, 22.576], [3.22, 6.529, 22.581], [7.751, 6.01, 9.595], [8.532, 0.891, 13.263], [1.677, 8.51, 14.61], [0.417, 6.275, 9.386], [6.671, 1.106, 16.919], [4.323, 9.971, 18.641], [0.552, 1.961, 14.127], [2.214, 5.084, 13.011], [2.082, 7.559, 12.231], [3.179, 10.215, 15.294], [4.314, 2.552, 12.451], [8.921, 4.51, 14.757], [5.464, 9.532, 14.966], [6.098, 4.414, 15.002]]}, "run_times": ["melt and quench of 2 cells with the learned potential PET-MAD, 64 runs (158 atoms): 2,682 to 5,552 s each on 4 vCPUs (AMD EPYC, Intel Xeon).", "r²SCAN relaxation, 128 runs (158 atoms): 75 to 1,528 s each on 16 vCPUs (AMD EPYC, Intel Xeon).", "HSE06 single point, 4 runs (158 atoms): 374 to 922 s each on 16 vCPUs (AMD EPYC, Intel Xeon)."]}